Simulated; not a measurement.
{"formula": "Na3Cr3SnS8", "space_group": "R-3m", "property": "magnetic ground state among collinear orders", "method": {"name": "r²SCAN", "program": "dft", "known_error": "On insulators without a U in our tests, it told rightly whether a magnet has a net moment or is an antiferromagnet in 124 of 135, missed measured ordered moments by 0.4 μB on average, and gave an order to 9 of 22 that really have none. Its competing phases and elements may have used any of our builds. Put on one zero, their energies agreed within 0.13 meV per atom in nine of ten, but about one magnetic run in fifty ended in another state."}, "notes": ["The moments are spins alone, and a site's is that within a sphere whose radius is about 0.4 of its atom's shortest bond.", "A label such as S1 counts that element's sites, in the structure's order.", "The values with spin–orbit coupling rest on a further run, with no atom moved and the spins started along c. All the others leave it out."], "caution": "Some of these results are doubtful; see the notes after them.", "structure": {"cell": {"a": 7.158, "c": 19.733}, "sites": [["Na", "9d", 0.5, 0, 0.5], ["Cr", "9e", 0.5, 0, 0], ["Sn", "3a", 0, 0, 0], ["S", "6c", 0, 0, 0.267], ["S", "18h", 0.1596, 0.8404, 0.5978]], "relaxed_in": "r²SCAN", "starting_structure": "a calculated one from the Alexandria database"}, "values": {"magnetic_order": "antiferromagnetic", "kind_of_order_is_decided_in_this_method": true, "net_moment_μB_per_formula_unit": 0.0, "site_moments_μB": {"Cr": [2.77, -2.77], "S1": [0.07, -0.07, 0.02, -0.02], "S2": [0.06, -0.06, 0.0]}, "with_spin_orbit": {"sizes_of_spin_moments_μB": {"Cr": 2.77}}, "without_it_on_the_same_k_points": {"sizes_of_spin_moments_μB": {"Cr": 2.77}}, "list_of_orders": [{"order": "the ground state's order (spins opposed in 1/3 of the Cr–Cr pairs at 3.58 Å, 2/3 at 6.21 Å and 2/3 at 6.89 Å)", "energy_meV_per_magnetic_atom": -2.0}, {"order": "spins opposed in none of the Cr–Cr pairs at 3.58 Å, none at 6.21 Å and all at 6.89 Å", "energy_meV_per_magnetic_atom": -0.1}, {"order": "parallel spins", "energy_meV_per_magnetic_atom": 0}, {"order": "spins opposed in 2/3 of the Cr–Cr pairs at 3.58 Å, 1/3 at 6.21 Å and 1/3 at 6.89 Å", "energy_meV_per_magnetic_atom": 14.4}]}, "ground_state": {"method": "r²SCAN", "program": "dft", "energy_above_hull_meV_per_atom": 3}, "notes_on_the_results": {"notes": ["By their coarse meshes of k-points, the list's energies can be several meV off.", "Spins are opposed in 1/3 of the Cr–Cr pairs at 3.58 Å. The spins form (012) layers 2.6 Å apart, two up and two down.", "This is the lowest state found from eight collinear starts. The list's distances and energies, per Cr, are from rougher runs with fewer k-points, on the structure relaxed from parallel spins. With the two compared states relaxed and with the full k-points, this state lies 3.5 meV per Cr below parallel spins. The list leaves out further states, from +14.5 up.", "In its magnetic order, a distortion shifts atoms by up to 0.02 Å, which is averaged out in the structure that is given.", "Without a U, the gap in r²SCAN of a compound with moments on an open d shell can be several times too narrow."]}}